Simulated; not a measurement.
{"formula": "Zr2InC", "space_group": "P6_3/mmc", "property": "phonon-limited electrical resistivity", "method": {"name": "Harmonic phonons and their coupling to the electrons by linear response in r²SCAN, without spin–orbit coupling, and then the Boltzmann equation, whose result our own script scales to the converged plasma energy", "program": "dft", "known_error": "In our tests it gave 0.35 to 1.6 times the measured resistivities of 37 compounds, and typically 0.85 times."}, "notes": ["The mesh of phonons stands for a supercell 13 Å wide. The electrons' smearing of 0.4 eV, with which the phonons were calculated, can hide a weak charge-density wave. For the sums over the Fermi surface, the phonons and their coupling were interpolated onto a much denser mesh.", "The resistivity that is given without an axis is the inverse of the conductivity's mean over directions, the mean free path is a mean too, and the plasma energy a root mean square.", "The wire is a square one along the best of three directions at right angles, whose walls scatter every electron diffusely. Wires in other directions may differ: in our two tests on cubic metals, they gave up to 7% more in NiAl, and about twice as much in ReO₃.", "In our tests on 20 superconductors, λ in r²SCAN was typically 1.5 times the value inferred from experiment."], "caution": "Some of these results are doubtful; see the notes after them.", "values": {"resistivity_300K_microohm_cm": 15, "resistivity_by_axis_300K_microohm_cm": {"a": 11, "c": 63}, "resistivity_rise_300K_percent_per_K": 0.39, "resistivity_77K_microohm_cm": 2.0, "resistivity_of_8nm_wire_along_best_of_three_axes_300K_microohm_cm": 21, "current_weighted_mean_free_path_300K_nm": 14, "drude_lifetime_300K_fs": 22, "electronic_thermal_conductivity_by_wiedemann_franz_300K_W_per_m_K": 48, "plasma_energy_eV": 3.8, "plasma_energy_by_axis_eV": {"a": 4.5, "c": 1.8}, "root_mean_square_fermi_speed_1e6_m_per_s": 0.63, "states_of_both_spins_at_fermi_level_per_eV_per_atom": 0.26, "electron_phonon_coupling_lambda": 0.18, "transport_electron_phonon_coupling": 0.21, "phonon_energy_below_which_half_of_the_transport_coupling_lies_meV": 22, "phonon_energy_below_which_half_of_the_resistivity_at_77K_lies_meV": 12}, "structure": {"cell": {"a": 3.363, "c": 15.029}, "sites": [["Zr", "4f", "1/3", "2/3", 0.5824], ["In", "2c", "1/3", "2/3", 0.25], ["C", "2a", 0, 0, 0]], "relaxed_in": "r²SCAN", "starting_structure": "a calculated one from the Materials Project"}, "ground_state": {"method": "r²SCAN", "program": "dft", "energy_above_hull_meV_per_atom": 0, "magnetic_order": "none"}, "notes_on_the_results": {"notes": ["In μΩ cm, the resistivity is 1207 times the transport coupling, λ_tr, over the square of the plasma energy in eV, times 0.90 for how fully 300 K excites the phonons, and times 0.98 for the rest: the current favours the states that scatter least, and the bands change within kT of the Fermi level. The rise with temperature and the value at 77 K are by Ziman's formula, which at 77 K lay 10 to 80% above the full Boltzmann equation in our tests.", "The mean free path isn't scaled to the converged plasma energy, and its convergence with the mesh for the Fermi surface wasn't checked. With an eighth of the points on the mesh for the Fermi surface, the resistivity comes out within 1%, and the wire's differs by under 1%. The full mesh's density of states is within 3% of the converged one. The phonons' own mesh wasn't refined. At q = (0, 0, 0.5) and q = (0.5, 0, 0.5) in the reciprocal axes of the cell that is given, where a distortion would double the primitive cell, the phonons are merely interpolated, so an instability there could be missed."]}, "run_times": {"this_property": ["r²SCAN single point, 2 runs (8 atoms): 6 s (98 k-points) and 10 s (900 k-points) on 4 vCPUs (AMD EPYC).", "r²SCAN relaxation (8 atoms, 363 k-points, 3 steps): 12 s on 4 vCPUs (AMD EPYC).", "r²SCAN DFPT electron–phonon coupling with its ground state, Boltzmann resistivity and Eliashberg equations (8 atoms, 128 k-points, 16-point q-mesh, 3,456-point fine k- and q-mesh): 12 min on 16 vCPUs (AMD EPYC).", "Together these used 3.3 vCPU-hours."]}}